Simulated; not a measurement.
{"formula": "Pr2BiO2", "space_group": "I4/mmm", "property": "surface energy and work function", "of": {"face": "(1 0 1)", "termination": "half a plane of Bi, with O at 0.97 Å beneath it as cut"}, "method": {"name": "r²SCAN on a slab", "program": "our DFT code", "known_error": "In our r²SCAN tests, work functions were 0.2 eV too low on average and up to 0.7 (37 faces of 16 crystals), and five elements' mean surface energies within 21% of measurement; compounds' are untested."}, "notes": ["The surface stress is rough: in our test on one face of a metal, it went from 0.8 to 1.9 N/m with the mesh and the thickness.", "The cut leaves half of one plane on each side, and a face that ends in a whole plane can have very different values.", "The cut breaks 13.5 Pr–Bi (3.68 Å), 6.7 Pr–O (2.35 Å) and 6.7 Pr–Pr (3.74 Å) bonds per nm², for the two new faces together.", "The slab is bare and stoichiometric. A learned potential (PET-OMat) chose its cut and starting positions, from which r²SCAN relaxed it. A reconstruction may have been missed, and no other thickness was tried.", "The values leave out spin–orbit coupling.", "The remaining notes are on the crystal's structure and ground state.", "Pr is calculated as trivalent, with its 4f electrons held in the core, so their moment and levels are left out. Its PAW file is pslibrary's, regenerated with an added f projector that was set by agreement with VASP.", "The ground state's values with spin–orbit coupling are our DFT code's without it, plus the changes that VASP finds in r²SCAN, since our DFT code can't add it with our PAW files that hold 4f electrons in the core."], "structure": {"cell": {"a": 4.046, "c": 14.095}, "sites": [["Pr", "4e", 0, 0, 0.3353], ["Bi", "2a", 0, 0, 0], ["O", "4d", 0, 0.5, 0.25]], "relaxed_in": "r²SCAN", "starting_structure": "a calculated one from the Materials Project", "slab": {"atoms": 40, "thickness_A": 15.6, "surface_cell": {"a": 7.61, "b": 8.09, "gamma": 74.6}}}, "values": {"surface_energy_J_per_m2": 0.76, "work_function_eV": 3.79, "tensile_surface_stress_averaged_over_directions_N_per_m": 0.5, "outer_atoms_move_out_from_slab_middle_A": {"Bi": -0.68}}, "ground_state": {"method": "r²SCAN", "program": "our DFT code", "energy_above_hull_meV_per_atom": 0, "magnetic_order_without_4f_moments": "none"}, "run_times": {"this_property": ["The learned potential PET-OMat, first guess at the structure, which DFT may not use (5 atoms): 12 s on 4 vCPUs (AMD EPYC).", "The learned potential PET-OMat, screening and relaxations of candidate slabs, 3 runs (at most 112 atoms): from 28 s (1 face) to 2.6 min (12 faces) on 16 vCPUs (Intel Xeon), summing to 3.6 min.", "Our DFT code, r²SCAN relaxation in a fixed cell (25 atoms, 36 k-points, cell with vacuum, 9 steps): 2.2 min on 4 vCPUs (AMD EPYC 9R45).", "Our DFT code, r²SCAN relaxation in a fixed cell, 3 runs (cell with vacuum): from 33 s (20 atoms, 45 k-points, 6 steps) to 75 s (40 atoms, 25 k-points, 5 steps) on 16 vCPUs (Intel Xeon), summing to 2.9 min.", "Our DFT code, r²SCAN single point, 4 runs (cell with vacuum): from 34 s (20 atoms, 98 k-points) to 3.1 min (40 atoms, 56 k-points) on 16 vCPUs, summing to 5.4 min.", "Our DFT code, r²SCAN single point, 2 runs: 40 s (5 atoms, 1,848 k-points) and 2.1 min (10 atoms, 980 k-points) on 4 vCPUs.", "Our DFT code, r²SCAN single point (10 atoms, 952 k-points): 4 s on one H100 GPU.", "Together these used 3.5 vCPU-hours and 4 s of an H100.", "These runs were for 4 cuts of its faces together."]}}